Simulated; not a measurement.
{"formula": "Zr9Cu2P4", "space_group": "P4/mbm", "property": "relaxed structure and formation energy", "method": {"name": "r²SCAN", "program": "dft", "known_error": "On compounds other than oxides and halides in our tests, it missed measured formation enthalpies by 0.06 eV per atom and volumes by 1.6% on average. Its competing phases and elements may have used any of our builds. Put on one zero, their energies agreed within 0.13 meV per atom in nine of ten, but about one magnetic run in fifty ended in another state."}, "notes": ["A learned potential took the relaxation's first steps, and DFT finished it. No distortion of lower symmetry was looked for, except any that an order of spins or orbitals brings, so the crystal may be unstable against one.", "The hull is built from a list of measured and predicted phases of these elements, in the same method. Most of those were relaxed by a learned potential and then loosely by DFT, which in a few left the potential's cell as it was.", "In our tests the cohesive energies of 22 transition metals missed by 0.4 eV per atom on average, and a compound carries its elements' errors in proportion.", "The states at the Fermi level are averaged over about 0.1 eV.", "A label such as Zr1 counts that element's sites, in the structure's order.", "The formation energy is relative to ω-Zr (lower in r²SCAN than its usual form), fcc Cu and black P (measured enthalpies usually start from red P or else from white P, which lies higher).", "Our list of phases has no other structure of this formula, so none was compared."], "values": {"formation_energy_eV_per_atom": -1.01, "energy_above_hull_meV_per_atom": 0, "cohesive_energy_eV_per_atom": 5.85, "band_gap_eV": 0.0, "states_at_fermi_level_per_eV_per_atom": 0.8, "unenhanced_sommerfeld_coefficient_mJ_per_K2_per_mol_of_atoms": 1.88, "density_g_per_cm3": 6.57, "volume_Å3_per_atom": 18.05, "magnetic_order": "none", "dimensions_of_bonding": 3, "is_polar": false, "nearest_neighbours_Å": {"Cu–P": 2.33, "Zr–P": 2.7, "Zr–Cu": 2.73}, "neighbours": {"Zr1": "4 P at 2.80 Å and 10 Zr (8 at 3.12 and 2 at 3.69 Å)", "Zr2": "1 Cu at 2.74 Å, 2 P at 2.83 Å and 11 Zr (9 at 3.19 to 3.29 and 2 at 3.69 Å)", "Zr3": "4 P at 2.77 Å, 2 Cu at 2.85 Å and 10 Zr at 3.19 to 3.69 Å", "Zr4": "4 P (2 at 2.70 and 2 at 2.82 Å), 2 Cu at 2.73 Å and 11 Zr at 3.12 to 3.72 Å", "Cu": "2 P at 2.33 Å (109° apart) and 7 Zr (4 at 2.73, 1 at 2.74 and 2 at 2.85 Å)", "P": "1 Cu at 2.33 Å and 8 Zr at 2.70 to 2.83 Å"}, "shortest_distances_of_other_pairs_Å": {"Cu–Cu": 3.69}, "lowest_mixture_of_other_formulas": [{"formula": "Zr2CuP", "space_group": "P2_1/m", "share_of_atoms": 0.533, "formation_energy_eV_per_atom": -0.942, "structure_is_from": "Alexandria"}, {"formula": "Zr3P", "space_group": "P4_2/n", "share_of_atoms": 0.32, "formation_energy_eV_per_atom": -0.944, "structure_is_from": "the Materials Project"}, {"formula": "Zr7P4", "space_group": "C2/m", "share_of_atoms": 0.147, "formation_energy_eV_per_atom": -1.286, "structure_is_from": "the Materials Project"}], "energy_above_that_mixture_meV_per_atom": -17}, "structure": {"cell": {"a": 12.109, "c": 3.694}, "sites": [["Zr", "2a", 0, 0, 0], ["Zr", "4g", 0.0961, 0.5961, 0], ["Zr", "4h", 0.3827, 0.8827, 0.5], ["Zr", "8j", 0.1024, 0.8198, 0.5], ["Cu", "4g", 0.2563, 0.7563, 0], ["P", "8i", 0.0536, 0.2248, 0]], "relaxed_in": "r²SCAN", "before_relaxation": {"source": "a guess, made by putting other elements into another crystal's structure, and relaxing or resizing it with learned potentials", "space_group": "P4/mbm", "cell": {"a": 12.129, "c": 3.682}, "sites": [["Zr", "2a", 0, 0, 0], ["Zr", "4g", 0.093, 0.593, 0], ["Zr", "4h", 0.3824, 0.8824, 0.5], ["Zr", "8j", 0.1036, 0.8196, 0.5], ["Cu", "4g", 0.2579, 0.7579, 0], ["P", "8i", 0.0512, 0.2243, 0]]}}, "notes_on_the_results": {"notes": ["Through their 4 P, Zr1 and Zr4 each share edges with 8 Zr, and corners with 12 Zr (Zr–P–Zr 73 to 142°). Through its 2 P, Zr2 shares corners with 14 Zr (Zr–P–Zr 69 to 139°). Through its 4 P, Zr3 shares edges with 6 Zr, and corners with 16 Zr (Zr–P–Zr 69 to 142°). That count leaves out Cu.", "The relaxed crystal is itself among the listed phases, one built by analogy with a form of Zr₉Co₂P₄.", "No lower state came from starting with parallel or opposed spins."]}, "run_times": {"relaxation_and_ground_state": ["The learned potential PET-MAD, first guess at the structure, which DFT may not use (30 atoms): 12 s on 4 vCPUs (AMD EPYC).", "r²SCAN single point, 2 runs (30 atoms): 23 s (56 k-points, light settings) and 37 s (16 k-points, spin-polarised) on 4 vCPUs (AMD EPYC).", "r²SCAN single point, 19 runs: from 13 s (30 atoms, 90 k-points, light settings) to 2.5 min (60 atoms, 45 k-points, spin-polarised, light settings) on 16 vCPUs, summing to 11 min.", "r²SCAN relaxation (30 atoms, 90 k-points, 5 steps): 22 s on 16 vCPUs (AMD EPYC).", "r²SCAN single point with band energies (30 atoms, 108 k-points, bands at 60 k-points): 20 s on 16 vCPUs (AMD EPYC).", "Together these used 3.3 vCPU-hours."]}}